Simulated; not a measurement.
{"formula": "CuIrF6", "space_group": "C2/c", "property": "orbital make-up of the electronic states", "method": {"name": "r²SCAN+U (U = 3 eV on Cu), with Löwdin's projections of the states", "program": "our DFT code", "known_error": "In our tests on eleven compounds of Cr to Ni, VASP's U, which acts on other orbitals than our DFT code's, gave the d states 1 to 9 points more of the valence edge, in one made the lowest empty state another band's, and moved the d states' centre up by up to 0.4 eV and the anion's p down by up to 0.6 in the five where those were compared, while another choice of orbitals often changes a share by 10 to 60% of itself."}, "notes": ["Our DFT code projects the states on free atoms' orbitals, made orthogonal by Löwdin's method, and our own script averages over energy, so counts and shares are approximate.", "A shell's centre is the mean energy of the middle 80% of its filled states, over all its element's atoms, and its marks are the means around their 10% and 90% points. Its count includes its share of the bonds, so a formally empty shell has one too.", "What a shell has below the lowest energy that is counted, as in the 2s bands of N, O and F, is left out, so its count can be short.", "Energies are from the valence-band top, and states are counted down to −12 eV. A shell may have gaps between its marks, so its centre is a mean and needn't be a level. Weight in a distant band can pull a mark far out, and the centre too.", "The U lowers the filled states of the shell that it acts on and raises the empty ones, so these figures depend on its size.", "The shares of the highest filled and the lowest empty state are means over any states that are degenerate with them. Those within 0.3 eV can differ, since a flatter band nearby can outweigh that state.", "The rest of the states lies in shells that aren't named, such as most elements' outer s, or in no orbital, as between the atoms. Most metals' empty p shells aren't projected on, so their neighbours' counts and shares take in part of that weight.", "These states are calculated without spin–orbit coupling, which would split Ir 5d.", "The remaining notes are on the crystal's structure and ground state.", "With spin–orbit coupling a gap in r²SCAN+U is usually too narrow, so it needn't be nearer the real one than the gap without.", "The magnetic orders were compared without spin–orbit coupling, which is strong on Ir, and can change which is lowest.", "r²SCAN+U can choose the wrong magnetic order, or give one to a crystal that really has none.", "Where Cu is beyond divalent, the gap and the moments can be false: r²SCAN with a U gave both to LaCuO₃, whose films are paramagnetic metals (Wang et al., arXiv:2504.07369, 2025).", "With a U, an order of the d orbitals can distort a crystal far more than it really does."], "caution": "The crystal's structure or ground state is in some doubt; see the notes after the results.", "values": {"filled_shells": {"Cu 3d": {"electrons_per_atom": 9.1, "centre_eV": -4.11, "lower_mark_eV": -6.6, "upper_mark_eV": -2.3}, "Ir 5d": {"electrons_per_atom": 6.4, "centre_eV": -3.24, "lower_mark_eV": -7.4, "upper_mark_eV": -0.2}, "F 2p": {"electrons_per_atom": 5.6, "centre_eV": -4.72, "lower_mark_eV": -7.1, "upper_mark_eV": -2.5}}, "shares_within_0.3_eV_of_the_valence_band_top_percent": {"Ir 5d": 65, "F 2p": 31, "Cu 3d": 3, "the rest": 1}, "shares_within_0.3_eV_of_the_conduction_band_bottom_percent": {"Ir 5d": 69, "F 2p": 28, "Cu 3d": 1, "the rest": 1}, "shares_of_the_highest_filled_state_percent": {"Ir 5d": 64, "F 2p": 34, "Cu 3d": 2, "the rest": 1}, "shares_of_the_lowest_empty_state_percent": {"Ir 5d": 71, "F 2p": 27, "the rest": 2}}, "structure": {"cell": {"a": 4.87, "b": 8.566, "c": 9.327, "beta": 93.63}, "sites": [["Cu", "4e", 0, 0.3413, 0.25], ["Ir", "4a", 0, 0, 0], ["F", "8f", 0.1589, 0.1578, 0.1263], ["F", "8f", 0.178, 0.1633, 0.6252], ["F", "8f", 0.1859, 0.493, 0.1147]], "relaxed_in": "r²SCAN+U (U = 3 eV on Cu)", "starting_structure": "a calculated one from the Alexandria database"}, "ground_state": {"method": "r²SCAN+U", "program": "our DFT code", "energy_above_hull_meV_per_atom": 0, "magnetic_order": "antiferromagnetic"}, "notes_on_the_results": {"notes": ["The remaining notes are on the crystal's structure and ground state.", "The crystal's relaxation began in space group P-31c with 16 atoms in the primitive cell, and didn't keep that symmetry.", "The electrons with a U may settle in several states, and this is the lowest that a search found in this cell.", "The ground state's band edges weren't searched for again with spin–orbit coupling, so its gap with that may be too wide.", "The crystal has moments on Ir, which has no U, and in our tests on such compounds the gap in r²SCAN+U was typically a third of HSE06's."]}, "run_times": {"this_property": ["Our DFT code, r²SCAN+U single point with density of states (32 atoms, 96 k-points, 504-point k-mesh for the density of states, spin-polarised): 95 s on 16 vCPUs (AMD EPYC)."]}}